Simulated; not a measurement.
{"formula": "CsHgPuSe3", "space_group": "Cmcm", "property": "magnetic ordering temperature, exchange couplings and magnons", "method": {"name": "r²SCAN+rVV10 fit to collinear orders' energies, with a classical Monte Carlo", "program": "The DFT code and UppASD 6.0.2", "known_error": "Our tests had too few crystals with such spins to give its error."}, "notes": ["These values belong to the calculated collinear order, which may well not be the real one, and another order would have others.", "The couplings are from the energies of collinear orders, with the relaxed crystal held. 12 runs were made, in cells of up to 24 atoms. The k-meshes have 24 to 81 points.", "The Curie–Weiss temperature is much rougher than an ordering temperature, and can have the wrong sign where couplings compete.", "With the same couplings, quantum spins S would have mean-field and Curie–Weiss temperatures (S + 1)/S times as large as these classical ones.", "The remaining notes are on the crystal's structure and ground state.", "A partly filled 5f shell has several states in r²SCAN, and a calculation can end in one that is up to 0.1 eV per atom above the lowest, with another gap and another ranking of the magnetic orders.", "r²SCAN puts the filled 5f levels of plutonium too high and the empty ones too low, so the real gap may be much wider than r²SCAN's.", "r²SCAN+rVV10 can choose the wrong magnetic order, or give one to a crystal that really has none."], "caution": "Some of these results are doubtful; see the notes after them.", "values": {"curie_temperature_K": null}, "structure": {"cell": {"a": 4.316, "b": 15.777, "c": 11.178}, "sites": [["Cs", "4c", 0, 0.2563, 0.25], ["Hg", "4c", 0, 0.547, 0.25], ["Pu", "4a", 0, 0, 0], ["Se", "4c", 0, 0.9382, 0.25], ["Se", "8f", 0, 0.3761, 0.5444]], "relaxed_in": "r²SCAN+rVV10", "starting_structure": "a calculated one, made by putting other elements into a structure from the Materials Project or the Crystallography Open Database and relaxing it with the learned potential PET-OMat"}, "ground_state": {"method": "r²SCAN+rVV10", "program": "dft", "energy_above_hull_meV_per_atom": 0, "magnetic_order": "ferromagnetic", "kind_of_order_is_decided_in_this_method": false}, "notes_on_the_results": {"notes": ["Because of the f moments of Pu, none of the figures below is given as a value.", "They are fitted to E = −Σ J e·e over pairs of unit vectors, so a positive J favours parallel spins. There are 4 couplings, out to 8.2 Å, which take in those of longer bonds. Of the couplings, 1 is too small to tell from none, and taken as none. The model lacks a coupling between spins two steps apart along a row of neighbours, at 8.6 Å, which no order in a merely doubled cell can show. The fit misses the energies by 0.04 meV per spin, where those energies span 19 meV per spin. The spins are Pu 5.0 μB, by the orders' net moments. Spin–orbit coupling is left out, and the functional describes the f moments of Pu badly, so what follows may be far from the truth.", "The chief couplings in meV, each with the first atom's number of such neighbours: Pu–Pu +5.52 (2 at 4.32 Å), +3.88 (2 at 5.59 Å), −0.08 (4 at 7.06 Å).", "All of one atom's couplings add up to: Pu +18.5 meV.", "In the model this order is stable against every small turn, so no spiral, canting or other order lies lower. But the coupling that the model lacks, two steps along a row, can turn such an order into a spiral, and usually lowers the ordering temperature. So a spiral isn't ruled out for the crystal.", "In a classical Monte Carlo (UppASD) it orders at 29 K, against 71 K in mean field. In one direction its order has next to no stiffness, since its layers or chains are hardly coupled or since couplings cancel, and a lone layer or chain of such spins never quite orders. So the Monte Carlo's figure is only an estimate: the temperature at which the order spreads across the finite sample that was simulated, or across one of its layers. Whether and where the real crystal orders would depend on its anisotropy and on quantum fluctuations, which are left out. The Curie–Weiss temperature is +71 K for these classical spins.", "Magnons, by UppASD's linear spin-wave theory without anisotropy: their band is 15 meV wide, and some spins twist almost freely, at least in one direction, so no stiffness is given for the long waves.", "The remaining notes are on the crystal's structure and ground state.", "The ground state's moments on plutonium are the spins alone, without the orbital moments that spin–orbit coupling brings. The real moments on plutonium, and their order, may be quite different, or they may vanish.", "The magnetic order is undecided, since the lowest states are too close to rank with confidence."]}, "run_times": {"this_property": ["r²SCAN+rVV10 single point, 12 runs (spin-polarised): from 49 s (24 atoms, 24 k-points) to 3.9 min (24 atoms, 32 k-points) on 16 vCPUs, summing to 29 min.", "UppASD, classical Heisenberg Monte Carlo temperature scan with the model's ground state and spin waves (2 spins and 8 couplings per cell, supercells of some thousands of spins): 40 s on 16 vCPUs (AMD EPYC).", "Together these used 8.0 vCPU-hours."]}}